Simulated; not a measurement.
{"formula": "Sr2Cu5Ge3", "space_group": "Ibam", "property": "orbital make-up of the electronic states", "method": {"name": "r²SCAN, with Löwdin's projections of the states", "program": "our DFT code", "known_error": "In our tests on 61 crystals, our DFT code and VASP agreed within 0.05 eV on a centre and 1 point on a share nine times in ten, but another choice of orbitals often changes a share by 10 to 60% of itself, and typically moves a centre by 0.1 eV, or by 0.3 for an early metal's d and 0.7 for a metal's p."}, "notes": ["Our DFT code projects the states on free atoms' orbitals, made orthogonal by Löwdin's method, and our own script averages over energy, so counts and shares are approximate.", "A shell's centre is the mean energy of the middle 80% of its filled states, over all its element's atoms, and its marks are the means around their 10% and 90% points. Its count includes its share of the bonds, so a formally empty shell has one too.", "Energies are from the Fermi level, and states are counted down to −12 eV, or −17 for Ge 4s and Ge 4p. A shell may have gaps between its marks, so its centre is a mean and needn't be a level. Weight in a distant band can pull a mark far out, and the centre too.", "Densities of states are of both spins, and are converged to about 5%, except beside narrow peaks and in dips. Those at the Fermi level are averaged over about 0.1 eV, so beside a steep edge they take in its tail.", "The rest of the states lies in shells that aren't named, such as most elements' outer s, or in no orbital, as between the atoms. Most metals' empty p shells aren't projected on, so their neighbours' counts and shares take in part of that weight.", "The empty d shell of Sr is projected on for the shares, and not for the counts.", "The d shell of Sr is wide enough to take in part of the neighbours' states, so its weight at the Fermi level can be too high."], "values": {"filled_shells": {"Cu 3d": {"electrons_per_atom": 9.8, "centre_eV": -3.1, "lower_mark_eV": -3.9, "upper_mark_eV": -2.1}, "Ge 4s": {"electrons_per_atom": 1.6, "centre_eV": -8.52, "lower_mark_eV": -10.1, "upper_mark_eV": -2.8}, "Ge 4p": {"electrons_per_atom": 3.6, "centre_eV": -2.7, "lower_mark_eV": -5.1, "upper_mark_eV": -0.4}}, "states_at_the_fermi_level_per_eV_per_atom": 0.36, "mean_states_per_eV_per_atom_in_ranges_from_the_fermi_level": {"−1.5 to 0 eV": 0.49, "−0.3 to 0 eV": 0.42, "0 to 0.3 eV": 0.38, "0 to 1.5 eV": 0.3}, "shares_at_the_fermi_level_percent": {"Ge 4p": 43, "Sr 4d": 23, "Cu 3d": 17, "Ge 4s": 3, "the rest": 14}, "states_at_the_fermi_level_per_eV_per_atom_of_its_element": {"Sr 4d": 0.41, "Cu 3d": 0.12, "Ge 4s": 0.035, "Ge 4p": 0.52}}, "structure": {"cell": {"a": 10.022, "b": 11.838, "c": 6.105}, "sites": [["Sr", "8j", 0.2445, 0.1243, 0], ["Cu", "4a", 0, 0, 0.25], ["Cu", "8g", 0, 0.2532, 0.25], ["Cu", "8j", 0.13, 0.3809, 0], ["Ge", "4b", 0.5, 0, 0.25], ["Ge", "8j", 0.1234, 0.8706, 0]], "relaxed_in": "r²SCAN", "starting_structure": "a calculated one from the Alexandria database"}, "ground_state": {"method": "r²SCAN", "program": "our DFT code", "energy_above_hull_meV_per_atom": 89, "magnetic_order": "none"}, "notes_on_the_results": {"notes": ["Within 1.5 eV of the Fermi level the density of states, per eV and atom and averaged over about 0.1 eV, is highest (0.57) at the lower end of that range. Within 1.5 eV of the Fermi level it is lowest (0.19) at +1.30 eV."]}, "run_times": {"this_property": ["Our DFT code, r²SCAN single point with density of states, 2 runs (20 atoms, 7×7×7 k-mesh, 13×13×13 k-mesh for the density of states): 4.0 to 4.8 min each on 16 vCPUs (Intel Xeon).", "Of these, the runs added for the analysis of the shells (methods run: r²SCAN) used 64 vCPU-minutes.", "Of these, the runs added for the analysis of the Fermi level (methods run: r²SCAN) used 76 vCPU-minutes.", "A calculation may also rest on runs that weren't added for it."]}}